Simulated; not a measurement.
{"material": "AlN with Mg on 16.7% of the cation sites and Zr on 16.7% of the cation sites, as a (0001) film at +3% biaxial strain", "series": ["AlN with 8 Mg on cation sites and 8 X on cation sites, in a cell of 48 formula units, as a film at +3% strain: the element X changes", "AlN with n Mg on cation sites and n Zr on cation sites, in a cell of 48 formula units, as a film at +3% strain: the number n changes", "AlN with 8 Mg on cation sites and 8 Zr on cation sites, in a cell of 48 formula units, as a film: the strain changes", "AlN with 8 X on cation sites and 8 Zr on cation sites, in a cell of 48 formula units, as a film at +3% strain: the element X changes"], "method": "Plane-wave PAW DFT in our DFT code, with static nuclei, in a neutral periodic cell of 48 formula units, Al32Mg8Zr8N48. Structures were searched with the learned potential PET-MAD, which also proposed the steps, and relaxed on r²SCAN+rVV10's forces at the k-point (¼, ¼, ¼). Values in r²SCAN, PBEsol and LDA are each relaxed again in that functional, on its own lattice, and HSE06's are single points on the r²SCAN+rVV10 structures. Energies, gaps and charges are taken on four k-points that include Γ, after a search for lower electronic states, which also tries spin in the main method, and in the others if the gap is narrow. A gap is between the last filled and the first empty level there, a defect's included. The smooth cutoff is centred at 570 eV, or 510 eV in HSE06. The film is a bulk cell with no surfaces, whose plane is held at this strain from the same composition's stress-free wurtzite phase (positive is tensile). Its height is free. The cations are in one fixed quasi-random arrangement. Coordinations are Hoppe's effective ones, with their weighted bond lengths. The layered structure is the wurtzite's own cell, relaxed with each column's mean buckling held at zero, so it needn't be a minimum. Two cells' levels are lined up by the mean electrostatic potential at their N atoms. There is no vibrational, surface or interface energy.", "known_errors": ["The checks against measurements give mean differences, for r²SCAN+rVV10 unless another method is named. Our marks were set beforehand. A value's is in brackets, and changes between compositions or stresses have to be within 50% of their size, with 80% going the right way.", "The lattice constant a, against AlScN and GaScN films: 0.8% off on 13 values (mark 1%); the changes are 31% off; 9 of 9 go the right way. This met our marks.", "The ratio c/a, against AlScN, AlBN, GaScN and ZnMgO films: 0.9% off on 20 values (mark 1.5%); the changes are 33% off; 12 of 12 go the right way. This met our marks.", "The HSE06 gap, against AlScN, AlBN, AlYN and ZnMgO films: 12% off on 13 values (mark 10%); the changes are 39% off; 7 of 8 go the right way. This missed our marks.", "The dopant's share past which rock salt is lower than wurtzite, against where it first appears in films: 33% off on 4 values (mark 25%). This missed our marks. It's 49% against 35 to 40% in AlScN, 37% against 58% in ZnMgO, and 19% against 30% in AlCrN.", "Other dopants weren't checked, nor the effects of vacancies or strain.", "VASP's r²SCAN+rVV10 differs by 1% on 7 energies (of 339 meV per formula unit on average).", "In undoped crystals, on 33 energies (of 350 meV per formula unit on average), the differences from the RPA are 3% for r²SCAN+rVV10, 5% for r²SCAN, 9% for PBEsol, 6% for LDA and 4% for HSE06.", "A doped cell's stress-free phases are searched twice, the second time harder. So a lower form may remain.", "Another quasi-random arrangement of the dopants changed 36 energies between phases by 5% on average, and 27 meV per formula unit at most."], "energy_over_the_wurtzite_phase_meV_per_formula_unit": {"layered hexagonal (held flat)": {"r²SCAN+rVV10": 90.0, "r²SCAN": 99.0, "PBEsol": 61.5, "LDA": 56.3, "HSE06": 87.6, "methods_agree_on_the_sign": "yes"}}, "lowest_of_these": {"r²SCAN+rVV10": "wurtzite", "r²SCAN": "wurtzite", "PBEsol": "wurtzite", "LDA": "wurtzite", "HSE06": "wurtzite"}, "changes": {"from": "AlN with Mg on 16.7% of the cation sites and Zr on 16.7% of the cation sites, as a (0001) film at 0% biaxial strain", "the layered hexagonal (held flat) phase's energy over the wurtzite phase's, in meV per formula unit": {"r²SCAN+rVV10": -164.6, "r²SCAN": -163.3, "PBEsol": -156.8, "LDA": -161.4, "HSE06": -161.5, "methods_agree_on_the_sign": "yes"}, "the wurtzite phase's gap, in eV": {"r²SCAN+rVV10": -0.33, "r²SCAN": -0.3, "PBEsol": -0.36, "LDA": -0.4, "HSE06": -0.34, "methods_agree_on_the_sign": "yes"}, "the wurtzite phase's last filled and first empty levels, in eV": {"HSE06": [0.18, -0.15]}}, "phases": {"wurtzite": {"search": "PET-MAD relaxed 17 starts, of which 17 kept this phase, and r²SCAN+rVV10 refined 1.", "r²SCAN+rVV10": {"a_A": 3.34, "c_A": 4.858, "c_over_a": 1.454, "mean_u": 0.4077, "least_and_most_buckling_of_a_column_A": [0.23, 0.57], "volume_per_cation_site_A3": 23.47, "by_element": {"Al": {"coordination": 3.9, "bond_A": 1.924, "bader_charge_e": 2.49}, "Mg": {"coordination": 4.0, "bond_A": 2.096, "bader_charge_e": 1.7}, "Zr": {"coordination": 4.1, "bond_A": 2.091, "bader_charge_e": 2.31}, "N": {"coordination": 3.8, "bond_A": 1.967, "bader_charge_e": -2.33}}, "mean_stress_in_the_plane_GPa": 8.2}, "r²SCAN": {"a_A": 3.344, "c_A": 4.877}, "PBEsol": {"a_A": 3.348, "c_A": 4.828}, "LDA": {"a_A": 3.323, "c_A": 4.776}, "gap_eV": {"r²SCAN+rVV10": 2.04, "r²SCAN": 2.08, "PBEsol": 1.64, "LDA": 1.56, "HSE06": 2.82}}, "layered hexagonal (held flat)": {"r²SCAN+rVV10": {"a_A": 3.34, "c_A": 4.398, "c_over_a": 1.317, "mean_u": 0.5, "least_and_most_buckling_of_a_column_A": [0.0, 0.0], "volume_per_cation_site_A3": 21.25, "by_element": {"Al": {"coordination": 4.1, "bond_A": 1.922, "bader_charge_e": 2.51}, "Mg": {"coordination": 4.5, "bond_A": 2.067, "bader_charge_e": 1.7}, "Zr": {"coordination": 4.6, "bond_A": 2.08, "bader_charge_e": 2.29}, "N": {"coordination": 4.1, "bond_A": 1.965, "bader_charge_e": -2.34}}, "mean_stress_in_the_plane_GPa": -9.0}, "r²SCAN": {"a_A": 3.344, "c_A": 4.409}, "PBEsol": {"a_A": 3.348, "c_A": 4.386}, "LDA": {"a_A": 3.323, "c_A": 4.344}, "gap_eV": {"r²SCAN+rVV10": 1.05, "r²SCAN": 1.07, "PBEsol": 0.73, "LDA": 0.67, "HSE06": 1.75}, "last_filled_and_first_empty_levels'_shifts_from_the_wurtzite_phase_eV": {"HSE06": [0.57, -0.51]}}}, "r²SCAN+rVV10_structure_of_the_wurtzite_phase": {"cell_A": [[10.021, 0.0, 0.0], [0.0, 11.571, 0.0], [0.0, 0.0, 9.716]], "fractional_positions": {"Al": "0.9937 0.0092 0.0019; 0.1662 0.2399 0.0054; 0.0022 0.1603 0.2539; 0.9920 0.0064 0.5052; 0.1580 0.2502 0.5046; 0.9980 0.1704 0.7529; 0.1683 0.4075 0.7508; 0.9944 0.6733 0.2584; 0.1620 0.9315 0.2540; 0.9935 0.4953 0.5162; 0.9875 0.6697 0.7465; 0.1648 0.9342 0.7523; 0.3312 0.1675 0.2602; 0.5055 0.4019 0.2560; 0.5077 0.2449 0.5150; 0.3388 0.4932 0.0077; 0.5052 0.7540 0.9911; 0.5058 0.9269 0.2595; 0.5145 0.7558 0.5119; 0.4996 0.9146 0.7521; 0.8327 0.2379 0.9987; 0.6658 0.1573 0.2571; 0.6705 0.9964 0.5039; 0.8320 0.2431 0.5075; 0.6729 0.1598 0.7491; 0.8251 0.4094 0.7512; 0.6573 0.4984 0.9930; 0.8353 0.9249 0.2561; 0.6734 0.5014 0.5127; 0.8282 0.7554 0.5069; 0.6717 0.6683 0.7592; 0.8360 0.9242 0.7552", "Mg": "0.1627 0.4065 0.2433; 0.3384 0.0013 0.0001; 0.3394 0.0032 0.4909; 0.3286 0.1605 0.7354; 0.5043 0.4175 0.7409; 0.3430 0.6638 0.7526; 0.6694 0.9944 0.9975; 0.8300 0.7634 0.9920", "Zr": "0.9985 0.4965 0.9786; 0.1593 0.7626 0.9786; 0.1632 0.7592 0.5060; 0.4997 0.2478 0.9784; 0.3365 0.6710 0.2288; 0.3310 0.4901 0.4901; 0.8333 0.4085 0.2455; 0.6729 0.6706 0.2352", "N": "0.9978 0.0032 0.2000; 0.1627 0.2335 0.1997; 0.9941 0.1672 0.4489; 0.1451 0.4143 0.4563; 0.9990 0.0084 0.6980; 0.1484 0.2547 0.6969; 0.9988 0.1724 0.9492; 0.1800 0.4093 0.9551; 0.9935 0.5160 0.1941; 0.1531 0.7600 0.2096; 0.9880 0.6598 0.4589; 0.1459 0.9243 0.4475; 0.9952 0.4979 0.7183; 0.1523 0.7579 0.7214; 0.9927 0.6673 0.9399; 0.1531 0.9332 0.9488; 0.3348 0.0015 0.2265; 0.5043 0.2435 0.2049; 0.3332 0.1910 0.4561; 0.5212 0.4097 0.4551; 0.3331 0.9820 0.7013; 0.5162 0.2419 0.7087; 0.3230 0.1717 0.9517; 0.4971 0.4269 0.9548; 0.3476 0.4904 0.2135; 0.5052 0.7670 0.1935; 0.3463 0.6748 0.4515; 0.5195 0.9083 0.4508; 0.3185 0.4932 0.6960; 0.5176 0.7494 0.7032; 0.3386 0.6607 0.9821; 0.5003 0.9047 0.9437; 0.6698 0.9998 0.2135; 0.8336 0.2343 0.1977; 0.6700 0.1641 0.4536; 0.8332 0.4142 0.4603; 0.6708 0.9984 0.6994; 0.8336 0.2493 0.7008; 0.6795 0.1658 0.9429; 0.8173 0.4058 0.9561; 0.6572 0.4895 0.1945; 0.8446 0.7614 0.2109; 0.6708 0.6636 0.4521; 0.8363 0.9171 0.4541; 0.6831 0.5088 0.7044; 0.8312 0.7539 0.7030; 0.6600 0.6598 0.9615; 0.8485 0.9278 0.9435"}}, "run_times": ["one phase's search with PET-MAD, and its r²SCAN+rVV10 relaxations in our DFT code (96 atoms): 170 s on 4 vCPUs (AMD EPYC).", "one phase's search with PET-MAD, and its r²SCAN+rVV10 relaxations in our DFT code (96 atoms): 181 s on 8 vCPUs (AMD EPYC).", "one phase's r²SCAN+rVV10 relaxations in our DFT code as a clamped film, with starts and steps from PET-MAD (96 atoms): 534 s on 8 vCPUs (Intel Xeon).", "one route's r²SCAN+rVV10 relaxations and elastic bands in our DFT code, with starts and steps from PET-MAD (96 atoms): 600 s on 8 vCPUs (AMD EPYC 9755).", "r²SCAN+rVV10 single points in our DFT code, with a search for lower electronic states and Bader charges (96 atoms): 390 s on 8 vCPUs (AMD EPYC 9755).", "the phases, bands and saddle relaxed again in r²SCAN, in our DFT code, with steps from PET-MAD (96 atoms): 423 s on 8 vCPUs (AMD EPYC 9755).", "r²SCAN single points in our DFT code, with a search for lower electronic states (96 atoms): 229 s on 8 vCPUs (AMD EPYC 9755).", "the phases, bands and saddle relaxed again in PBEsol, in our DFT code, with steps from PET-MAD (96 atoms): 347 s on 8 vCPUs (AMD EPYC 9755).", "PBEsol single points in our DFT code, with a search for lower electronic states (96 atoms): 53 s on 8 vCPUs (AMD EPYC 9755).", "the phases, bands and saddle relaxed again in LDA, in our DFT code, with steps from PET-MAD (96 atoms): 404 s on 8 vCPUs (AMD EPYC 9755).", "LDA single points in our DFT code, with a search for lower electronic states (96 atoms): 200 s on 8 vCPUs (AMD EPYC 9755).", "HSE06 single points in our DFT code, with a search for lower electronic states (96 atoms): 52 s on one H100."]}